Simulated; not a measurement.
{"formula": "Ag2MgO4", "space_group": "I4_1/a", "property": "relaxed structure and formation energy", "method": {"name": "r²SCAN", "program": "dft", "known_error": "On oxides and halides in our tests, it missed measured formation enthalpies by 0.07 eV per atom and volumes by 1% on average. Its competing phases and elements may have used any of our builds. Put on one zero, their energies agreed within 0.13 meV per atom in nine of ten, but about one magnetic run in fifty ended in another state."}, "notes": ["The hull is built from a list of measured and predicted phases of these elements, in the same method. Most of those were relaxed by a learned potential and then loosely by DFT, which in a few left the potential's cell as it was.", "In our tests the cohesive energies of 22 transition metals missed by 0.4 eV per atom on average, and a compound carries its elements' errors in proportion.", "The formation energy is relative to fcc Ag, hcp Mg and O₂ molecules.", "The relaxed crystal is itself among the listed phases, one from the Materials Project.", "In our tests on oxides and fluorides of Cu or Ag that is beyond divalent, the gap in r²SCAN was typically 45 to 65% narrower than HSE06's, which may itself be too wide."], "caution": "Some of these results are doubtful; see the notes after them.", "values": {"formation_energy_eV_per_atom": -0.855, "energy_above_hull_meV_per_atom": 88, "cohesive_energy_eV_per_atom": 3.54, "band_gap_eV": 1.36, "gap_is_direct": true, "least_direct_gap_eV": 1.36, "density_g_per_cm3": 6.33, "volume_Å3_per_atom": 11.39, "magnetic_order": "none", "dimensions_of_bonding": 3, "is_polar": false, "nearest_neighbours_Å": {"Ag–O": 1.99, "Mg–O": 2.15}, "neighbours": {"Ag": "4 O (2 at 1.99 and 2 at 2.01 Å) and 2 Ag at 2.81 Å [AgO₄ square, angles 82 to 98°]", "Mg": "8 O (4 at 2.15 and 4 at 2.52 Å)", "O": "2 Ag at 1.99 and 2.01 Å and 2 Mg at 2.15 and 2.52 Å"}, "shortest_distances_of_other_pairs_Å": {"Ag–Mg": 3.39, "Mg–Mg": 3.78}, "lowest_mixture_of_other_formulas": [{"formula": "AgO", "space_group": "P2_1/c", "share_of_atoms": 0.571, "formation_energy_eV_per_atom": -0.156, "structure_is_from": "the Materials Project"}, {"formula": "MgO", "space_group": "Fm-3m", "share_of_atoms": 0.286, "formation_energy_eV_per_atom": -2.973, "structure_is_from": "the Materials Project"}, {"formula": "O2", "space_group": "C2/m", "share_of_atoms": 0.143, "formation_energy_eV_per_atom": -0.028, "structure_is_from": "the Materials Project"}], "energy_above_that_mixture_meV_per_atom": 88}, "structure": {"origin_choice": 2, "cell": {"a": 5.626, "c": 10.077}, "sites": [["Ag", "8c", 0, 0, 0], ["Mg", "4b", 0, 0.25, 0.625], ["O", "16f", 0.1757, 0.0654, 0.8303]], "relaxed_in": "r²SCAN", "before_relaxation": {"source": "a calculated one from the Alexandria database", "space_group": "I4_1/a", "origin_choice": 2, "cell": {"a": 5.723, "c": 10.234}, "sites": [["Ag", "8c", 0, 0, 0], ["Mg", "4b", 0, 0.25, 0.625], ["O", "16f", 0.1787, 0.0671, 0.8304]]}}, "notes_on_the_results": {"notes": ["A learned potential took the relaxation's first steps, and DFT finished it. Its relaxation looked for no distortion of lower symmetry, except any that an order of spins or orbitals brings. A separate calculation of its harmonic phonons, in the same method, gave an imaginary mode. That may mean that the crystal would distort at 0 K. These values are for the structure as given.", "Through its 4 O, Ag shares edges with 2 Mg, and corners with 4 Ag (Ag–O–Ag 107°) and 4 Mg. Through its 8 O, Mg shares edges with 4 Ag and 4 Mg, and corners with 8 Ag.", "Another structure of this formula, one from the Materials Project in space group Pbcm, lies 25 meV per atom above the crystal.", "No moments survive from a start with parallel spins.", "The band gap is direct, at Γ."]}, "run_times": {"relaxation_and_ground_state": ["The learned potential PET-MAD, first guess at the structure, which DFT may not use (14 atoms): 13 s on 4 vCPUs (Intel Xeon).", "r²SCAN single point, 2 runs (14 atoms): 7 s (4×4×4 k-mesh, spin-polarised) and 8 s (245 k-points) on 4 vCPUs (AMD EPYC).", "r²SCAN relaxation (14 atoms, 4×4×4 k-mesh, 6 steps): 11 s on 4 vCPUs (AMD EPYC).", "r²SCAN single point with band energies, 2 runs (14 atoms, 4×4×4 k-mesh): 7 s (bands at 3 k-points) and 13 s (bands at 80 k-points) on 4 vCPUs (AMD EPYC).", "Together these used 3.9 vCPU-minutes."]}}